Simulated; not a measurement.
{"formula": "Sr4Nb3VO12", "space_group": "Im-3m", "property": "core-level shift in X-ray photoemission", "of": {"line": "Sr 3d", "reference": "strontium, in space group 225"}, "method": {"name": "r²SCAN without a U or spin–orbit coupling, with a core electron lifted to the Fermi level on one atom in a supercell of 40 atoms, and the valence electrons relaxed (ΔSCF). Our own script subtracts the reference crystal's result", "program": "VASP 6.6.1", "known_error": "Our only tests on magnets were ten lines of Fe, Co, Ni, NiO, Co₃Sn₂S₂, CuBi₂O₄ and VN (to which r²SCAN gives moments), of which divalent Cu's lay 1.5 eV below the measured one, and the others from 0.7 below to 0.4 above, while in ionic oxides without moments most lines were about 1 eV too high."}, "notes": ["A positive shift is a higher binding energy than the reference's. The initial-state part is from the level's depth in the ground state, and the screening part is positive where the hole is screened less well than in the reference. Satellites, vibrations and surfaces are left out.", "The level's depth is from the crystal's own cell, and the screening part from two runs of the supercell with the same settings, with the hole and without. There the hole's atom is a species of its own, and the others may have softer PAW files.", "The reference was calculated at its measured structure.", "The remaining notes are on the crystal's structure and ground state.", "r²SCAN+U can choose the wrong magnetic order, or give one to a crystal that really has none."], "caution": "Some of these results are doubtful; see the notes after them.", "values": {"binding_energy_from_the_fermi_level_eV": 134.88, "binding_energy_shift_eV": 0.68, "initial_state_part_eV": -0.44, "screening_part_eV": 1.12, "counted_from": "the Fermi level", "reference_counted_from": "the Fermi level"}, "structure": {"cell": {"a": 8.025}, "sites": [["Sr", "8c", 0.25, 0.25, 0.25], ["Nb", "6b", 0, 0.5, 0.5], ["V", "2a", 0, 0, 0], ["O", "12d", 0.25, 0, 0.5], ["O", "12e", 0.2548, 0, 0]], "relaxed_in": "r²SCAN+U (U = 1 eV on V)", "starting_structure": "a calculated one from the Alexandria database"}, "ground_state": {"method": "r²SCAN+U", "program": "our DFT code", "energy_above_hull_meV_per_atom": 0, "magnetic_order": "antiferromagnetic", "kind_of_order_is_decided_in_this_method": false}, "notes_on_the_results": {"notes": ["The spins were started in the crystal's antiferromagnetic order, but without its U. The reference, strontium, is calculated with no moments allowed, so any shift includes what the moments themselves do.", "A magnetic oxide or halide that has no gap here may be a false metal, whose orbitals can rearrange throughout the supercell once the hole lowers the symmetry, and so make the hole too cheap. A cell of 80 atoms gives the same cost within 0.1 eV, which shows no sign of such a rearrangement. It doesn't tell whether the real crystal has a gap.", "The remaining notes are on the crystal's structure and ground state.", "The magnetic order is undecided, since the lowest states are too close to rank with confidence.", "The V ions lie on a symmetry axis and, by a rough count from the net moment, may have their d level partly filled. Uniform strains that split it led to no clearly lower state, but no run started from a Jahn–Teller distortion that alternates from ion to ion. So r²SCAN+U could have missed a gap that needs such a distortion, or an order of the orbitals or charges.", "The crystal comes out as a metal with its U, which suits insulators: a U favours moments, and an order of charges or orbitals that would open a gap can be missed."]}, "run_times": {"this_property": ["VASP, r²SCAN ground state with its core levels, 2 runs: 19 s (1 atom, 16×16×16 k-mesh) and 23 min (40 atoms, 256 k-points, spin-polarised) on 16 vCPUs.", "VASP, r²SCAN ΔSCF core-level binding energy from a ground state and a core-hole run, 3 runs: from 8.8 min (40 atoms, 54 k-points, spin-polarised) to 40 min (80 atoms, 3×3×3 k-mesh, spin-polarised) on 16 vCPUs, summing to 62 min.", "Together these used 23 vCPU-hours.", "Its runs, timed or not, include those on its reference."]}}